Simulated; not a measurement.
{"formula": "Ni5SbTe2", "space_group": "I4/mmm", "property": "Bader charges", "method": {"name": "r²SCAN+rVV10, with Bader's analysis of the density", "program": "our DFT code", "known_error": "In our tests on over 100 crystals, our DFT code's and VASP's mean charges of an element differed by 0.01 e in the median, and by about 0.3 e at most, in perchlorates, where our DFT code's match a calculation with all the electrons."}, "notes": ["Sites are numbered by element in the order of the structure's list, and are given only where an element's atoms differ by 0.05 e or more.", "A Bader charge is not an oxidation state: in a salt it's usually smaller, and in an alloy it also counts how the atoms share the space.", "Our own script averages the atoms' charges, and gives any maximum of the density on a bond between two like atoms of a non-metal or metalloid to those atoms.", "Electrons between the atoms, as in an electride, count as an atom's unless the density has a maximum there.", "The values leave out spin–orbit coupling."], "structure": {"cell": {"a": 3.775, "c": 18.958}, "sites": [["Ni", "2a", 0, 0, 0], ["Ni", "8g", 0, 0.5, 0.0918], ["Sb", "2b", 0, 0, 0.5], ["Te", "4e", 0, 0, 0.177]], "relaxed_in": "r²SCAN+rVV10", "starting_structure": "a calculated one from the Alexandria database"}, "values": {"mean_charges_e": {"Ni": -0.04, "Sb": 0.31, "Te": -0.05}, "charges_of_unlike_sites_e": {"Ni1": -0.08, "Ni2": -0.03}, "mean_basin_volumes_Å3": {"Ni": 11.9, "Sb": 16.3, "Te": 29.6}}, "ground_state": {"method": "r²SCAN+rVV10", "program": "our DFT code", "energy_above_hull_meV_per_atom": 0, "magnetic_order": "none"}, "run_times": {"this_property": ["Our DFT code, r²SCAN+rVV10 single point with Bader charges (8 atoms, 675 k-points): 30 s on 4 vCPUs (AMD EPYC)."]}}